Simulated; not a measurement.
{"material": "amorphous Zn₆₀Sn₂₃In₁₇ oxide", "nominal_atomic_percent": {"In": 7.34, "O": 56.8, "Sn": 9.94, "Zn": 25.92}, "how_its_cells_were_made": "The learned potential PET-MAD-S 1.6 cooled 6 melts of about 101 atoms (starting temperature 3300 to 4000 K) at 74 to 88 K/ps, with its pressure corrected to DFT's, to 45% of their starting temperature, and then to 300 K in a few ps. VASP, in r²SCAN+rVV10 without spin, then relaxed each glass's atoms and volume at 0 K. Springs kept the hot anions from pairing. So fast a quench leaves more disorder than a real glass has, and the composition may really crystallise or unmix.", "cell": "Number 3 of 6. One cell's values scatter about the glass's.", "atoms_in_the_cell": {"In": 8, "O": 58, "Sn": 10, "Zn": 26}, "structure": {"method": "A learned potential's quench, last relaxed in r²SCAN+rVV10 by our DFT code.", "cubic_cell_side_angstrom": 10.941, "positions_angstrom": {"In": [[8.66, 5.78, 1.52], [4.22, 8.58, 7.21], [6.28, 7.88, 1.01], [7.55, 9.32, 7.58], [4.61, 10.4, 10.42], [10.52, 9.34, 8.57], [8.19, 1.42, 8.56], [0.04, 8.08, 0.47]], "O": [[9.89, 2.23, 3.73], [3.82, 3.28, 2.43], [0.04, 5.75, 7.17], [1.17, 0.74, 9.19], [8.21, 7.84, 2.19], [5.91, 8.44, 3.25], [3.12, 6.88, 7.24], [4.77, 1.45, 6.33], [4.51, 5.66, 3.88], [7.15, 2.89, 4.1], [10.6, 10.83, 4.71], [3.28, 4.34, 6.22], [6.08, 7.96, 7.61], [6.92, 5.08, 2.48], [9.82, 9.66, 10.6], [4.36, 1.48, 9.73], [0.51, 7.55, 9.23], [0.51, 0.61, 1.53], [5.33, 0.5, 3.84], [2.24, 0.7, 3.5], [10.85, 2.53, 6.39], [8.37, 0.18, 2.39], [2.15, 6.85, 4.31], [0.41, 8.99, 2.49], [1.41, 3.42, 3.9], [9.14, 4.64, 4.97], [1.03, 9.18, 6.97], [1.91, 9.18, 0.08], [2.2, 0.95, 6.1], [2.43, 3.38, 8.43], [9.26, 10.69, 7.67], [5.45, 5.15, 8.11], [9.76, 7.87, 4.81], [10.73, 4.35, 9.45], [6.43, 1.85, 1.5], [3.76, 10.22, 8.31], [7.62, 9.68, 5.4], [6.66, 10.85, 8.79], [9.22, 1.37, 10.41], [9.09, 3.61, 1.39], [3.86, 9.08, 5.22], [9.83, 6.44, 10.9], [3.28, 8.7, 2.26], [2.88, 5.85, 9.88], [7.89, 1.63, 6.44], [10.32, 5.81, 2.77], [1.34, 3.08, 0.37], [7.19, 6.34, 10.86], [6.46, 9.98, 0.71], [5.25, 4.22, 0.08], [4.69, 8.34, 10.39], [8.11, 5.31, 8.31], [1.51, 6.54, 1.09], [7.06, 2.92, 9.42], [3.6, 0.39, 1.11], [9.06, 7.89, 7.98], [4.54, 6.64, 1.46], [7.17, 6.54, 5.25]], "Sn": [[5.02, 4.8, 2.02], [9.83, 6.19, 8.9], [3.1, 7.47, 0.27], [8.15, 2.23, 2.49], [3.48, 5.12, 8.09], [2.07, 10.27, 1.9], [6.65, 4.86, 9.68], [7.79, 8.09, 4.16], [0.79, 1.62, 4.78], [4.01, 7.65, 3.78]], "Zn": [[0.78, 7.03, 3.02], [10.18, 10.59, 2.74], [1.96, 2.62, 2.13], [1.99, 10.82, 7.71], [7.27, 4.84, 4.35], [2.45, 2.06, 9.94], [3.7, 0.1, 4.91], [1.33, 4.98, 10.76], [6.36, 10.4, 2.65], [8.24, 10.69, 0.33], [9.86, 6.2, 5.67], [6.84, 6.27, 7.11], [0.03, 0.41, 10.64], [10.49, 4.11, 3.48], [8.98, 0.13, 5.72], [0.21, 9.06, 5.25], [5.74, 2.33, 10.75], [1.3, 7.25, 7.42], [3.19, 2.53, 6.67], [9.06, 2.92, 5.67], [4.64, 1.55, 2.36], [10.22, 3.05, 10.86], [2.73, 4.94, 4.51], [5.11, 0.81, 8.02], [6.27, 1.62, 5.21], [0.55, 3.72, 7.73]]}}, "density": {"method": "The volume that VASP's r²SCAN+rVV10 gave after the learned potential's quench.", "known_error": "It was 4% from the measured density (root mean square) in 45 oxide glasses and dense films.", "g_per_cm3": 6.0}, "thermal_conductivity": {"method": "Calculated by the harmonic theory of Allen and Feldman, in r²SCAN+rVV10 without spin, by our plane-wave PAW DFT code. That relaxed the cell's atoms again at its volume, to 0.003 eV/Å, and found its force constants by perturbation theory, at 500 eV and Γ. They were interpolated to 4×4×4 wavevectors, with the long-ranged forces of the Born charges. A mode's diffusivity sums its couplings to the others by the heat flux, and we gave that sum's delta function a Gaussian's standard deviation of 0.93 meV, which is four spacings of the lower half of the modes. The modes have Bose–Einstein statistics, and the structure is frozen at every temperature. Anharmonicity, the long free paths of sound waves, any electrons' heat and a film's interfaces are left out.", "known_error": "It usually reads low, and it failed its check on films. For about 55 bulk oxide glasses at room temperature, it gave a median 0.8 of the measured value, and 0.65 to 1.1 for eight in ten. About a quarter of those were measured as diffusivities, which we multiplied by our own heat capacities. For 19 oxide and nitride films the median was 0.8 too, but that range was 0.5 to 1.6, and it predicted the changes between one laboratory's films no better than assuming none. In–Zn and In–Ga–Zn oxides read 0.45 to 0.75, and no oxide of Hf or Zr could be checked. Other temperatures are nearly unchecked, and the cold values can be much lower still, as Si₃N₄'s was at 100 K.", "at_300_k_w_per_m_k": 0.765, "along_x_y_and_z_at_300_k_w_per_m_k": [0.748, 0.831, 0.717], "by_temperature_w_per_m_k": {"100 K": 0.462, "150 K": 0.588, "200 K": 0.671, "250 K": 0.727, "300 K": 0.765, "400 K": 0.811, "500 K": 0.835, "600 K": 0.85}}, "dielectric_response": {"method": "Perturbation theory in r²SCAN+rVV10 by our DFT code, on a shifted 2×2×2 mesh, with the ions' part from the harmonic modes at Γ. One soft mode can dominate that part in a cell.", "known_error": "These weren't themselves checked against measurements. In 356 oxide cells both constants were a median 2% above those of a method in VASP, whose static constant erred by about 25% against measured oxides. That one was 1.6 to 1.8 times too high for five of nine films with much La or Zr, and only 0.4 to 0.6 of the four highest measured constants, those of Nb₂O₅, SrTa₂O₆, LaLuO₃ and a bismuth borate.", "electronic_dielectric_constant": 4.32, "static_dielectric_constant": 16.2, "mean_born_charges_e": {"In": 3.17, "O": -2.06, "Sn": 3.89, "Zn": 2.12}}, "run_times": ["r²SCAN+rVV10 relaxation, perturbation theory with a field and Allen–Feldman sums in our DFT code (102 atoms): 677 s on 16 vCPUs (AMD EPYC)."]}